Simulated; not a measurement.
{"formula": "Ca2AgBiSe4", "space_group": "P2/m", "property": "effective masses", "method": {"name": "r²SCAN+rVV10 without spin–orbit coupling or phonons, as the bare bands' conductivity masses, averaged over each edge's carriers at 300 K", "program": "The DFT code and BoltzTraP2 26.3.1", "known_error": "Without spin–orbit coupling, masses in compounds of Tl, Pb, Bi, Po or At can be far off, and in our tests on two lead chalcogenides were about four times the measured ones or more."}, "notes": ["A carrier's mass is the harmonic mean over directions.", "The distance to the next band is the least at one k-point, among the states within 0.1 eV of the edge.", "Spin–orbit coupling on its heavy atoms can change the masses markedly.", "Coordinates of k are in the reciprocal axes of the conventional cell.", "The remaining notes are on the crystal's structure and ground state.", "The ground state's two gaps alone don't show whether spin–orbit coupling has inverted the bands.", "r²SCAN+rVV10 puts Cu's and Ag's filled d levels too high, so such a compound's gap is typically 0.6 to 1.1 eV too narrow, and can close.", "With spin–orbit coupling a gap in r²SCAN+rVV10 is usually too narrow, unless the bands are inverted, so it needn't be nearer the real one than the gap without."], "structure": {"cell": {"a": 7.149, "b": 4.179, "c": 7.216, "beta": 109.54}, "sites": [["Ag", "1a", 0, 0, 0], ["Ca", "1e", 0.5, 0.5, 0], ["Ca", "1g", 0.5, 0, 0.5], ["Bi", "1f", 0, 0.5, 0.5], ["Se", "2m", 0.2492, 0, 0.7495], ["Se", "2n", 0.2464, 0.5, 0.2488]], "relaxed_in": "r²SCAN+rVV10", "starting_structure": "a calculated one from the Alexandria database"}, "values": {"electron_mass_mₑ": 0.3, "electron_masses_by_direction_mₑ": {"along b": 0.16, "at 13° from [101]": 0.46, "at 13° from [10−1]": 0.74}, "electron_density_of_states_mass_mₑ": 0.48, "effective_density_of_conduction_states_at_300_K_per_cm3": 8.2e+18, "conduction_bottom_at": "zone-boundary point k = (0, 0, 0.5)", "distance_to_the_next_conduction_band_eV": 0.67, "hole_mass_mₑ": 0.6, "hole_masses_by_direction_mₑ": {"along b": 0.29, "at 7° from [101]": 0.66, "at 7° from [10−1]": 8.7}, "hole_density_of_states_mass_mₑ": 1.0, "effective_density_of_valence_states_at_300_K_per_cm3": 2.7e+19, "valence_top_at": "zone-boundary point k = (0.5, 0, 0)", "distance_to_the_next_valence_band_eV": 0.1}, "ground_state": {"method": "r²SCAN+rVV10", "program": "dft", "energy_above_hull_meV_per_atom": 81, "magnetic_order": "none"}, "run_times": {"this_property": ["r²SCAN+rVV10 single point with band energies, 2 runs (8 atoms, 48 k-points): 15 s (bands at 19 k-points) and 26 s (bands at 78 k-points) on 4 vCPUs (Intel Xeon).", "r²SCAN+rVV10 single point with band energies, 4 runs (8 atoms, 48 k-points): from 8 s (bands at 269 k-points) to 12 s (bands at 320 k-points) on 16 vCPUs (AMD EPYC), summing to 40 s.", "BoltzTraP2, band interpolation and Boltzmann transport (8 atoms, 3 bands, 601 irreducible k-points): 29 s on 4 vCPUs (AMD EPYC).", "Together these used 15 vCPU-minutes."]}}